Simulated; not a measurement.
{"formula": "Bi3InSe6", "space_group": "R3m", "property": "point defect", "of": {"defect": "Se vacancy", "site": ["Se", "3a", 0, 0, 0.4089]}, "method": {"name": "r²SCAN+rVV10 supercell at one k-point, searched from several starting structures in PBEsol, corrected for its size, and set against HSE06's band edges", "program": "VASP 6.6.1, with our DFT code for the band edges and the permittivity, and pydefect 0.10.1 for the correction", "known_error": "Seven anion vacancies' levels were 0.6 eV from measured ones on average; formation energies were 0.5 eV off for Schottky and Frenkel pairs, nearly all in halides, and a like calculation of neutral oxygen vacancies was 0.8 eV off."}, "notes": ["The remaining notes are on the crystal's structure and ground state.", "The ground state's two gaps alone don't show whether spin–orbit coupling has inverted the bands.", "Without spin–orbit coupling, the gap in r²SCAN+rVV10 of a compound of Pb, Bi or Po can be far wider than the real one, as it is in PbTe and Bi₂Te₃.", "With spin–orbit coupling a gap in r²SCAN+rVV10 is usually too narrow, unless the bands are inverted, so it needn't be nearer the real one than the gap without."], "caution": "Some of these results are doubtful; see the notes after them.", "values": {"host_band_gap_eV": 0.97, "stable_charges": [2, 0], "further_charges_may_be_stable": true, "transition_levels": [{"charges": "+2/0", "above_valence_band_eV": 0.62, "below_conduction_band_eV": 0.36}], "formation_energy_with_fermi_level_at_valence_band_top_eV": {"+2": -0.05, "+1": 0.67, "0": 1.19}, "formation_energy_with_fermi_level_in_mid_gap_eV": 0.93, "growth_for_these_energies": {"favours_the_defect": "most", "chemical_potentials_from_elements_at_0_K_eV": {"Se": -0.62}, "in_equilibrium_with": ["solid Bi₂Se₃ from the Materials Project", "solid In₂Se₃ (structure by analogy)", "solid BiIn₂Se₄ (structure by analogy)"]}, "opposite_growth": {"chemical_potentials_from_elements_at_0_K_eV": {"Se": 0.0}, "in_equilibrium_with": ["elemental Se"], "adds_to_formation_energy_eV": 0.62}, "capture_of_a_carrier": {"charge_before": 0, "captures": "hole", "zero_phonon_line_eV": 0.52, "relaxation_energy_eV": 0.32, "mean_phonon_energy_meV": 11, "huang_rhys_factor": 30.1, "classical_barrier_to_nonradiative_capture_eV": 0.03, "emission_peak_if_radiative_eV": null, "emission_width_at_300_K_eV": null}}, "structure": {"cell": {"a": 4.096, "c": 58.049}, "sites": [["Bi", "3a", 0, 0, 0], ["Bi", "3a", 0, 0, 0.1028], ["Bi", "3a", 0, 0, 0.5035], ["In", "3a", 0, 0, 0.6023], ["Se", "3a", 0, 0, 0.1972], ["Se", "3a", 0, 0, 0.2994], ["Se", "3a", 0, 0, 0.4089], ["Se", "3a", 0, 0, 0.6936], ["Se", "3a", 0, 0, 0.803], ["Se", "3a", 0, 0, 0.9136]], "relaxed_in": "r²SCAN+rVV10", "starting_structure": "a calculated one from the Materials Project"}, "ground_state": {"method": "r²SCAN+rVV10", "program": "our DFT code", "energy_above_hull_meV_per_atom": 4, "magnetic_order": "none"}, "notes_on_the_results": {"notes": ["Charges from +2 to 0 were calculated, in a supercell of 70 atoms whose images lie 10.8 Å apart. There, at one mean-value k-point, away from Γ, VASP relaxed nine defect structures with PBEsol, and then, with r²SCAN+rVV10, the best at each charge that the defect held. A relaxation stops, often at its first step in the second functional, once it is predicted to gain under 4 meV more in the first or 8 meV in the second, and that gain is counted. One that runs out of steps may have up to 50 meV left. The size correction (after Kumagai and Oba) uses a static permittivity taken as 14 to 70 by axis. In our DFT code's perturbation theory with r²SCAN a polar vibration is too near zero in frequency to fix the permittivity, and that vibration is taken as real and very soft. Of three sites it is on the one that is lowest at a charge of +2, by 0.27 and 0.40 eV in PBEsol. Its other charges were started only there, and on another site its levels may differ. Of the six sites that Se has, only three were calculated.", "Aligned by the mean electrostatic potential, HSE06's valence-band top lies 0.15 eV below r²SCAN+rVV10's, and its conduction-band bottom 0.05 eV above r²SCAN+rVV10's, whose gap is 0.78 eV with the supercell's settings. These values leave out spin–orbit coupling, which narrows the ground state's gap by 0.60 eV. Unless it is said below, a deep level stays put while those edges move, so its depth changes by that edge's shift.", "The level (+2/0) takes more than one electron at once, but there the charge +1 lies 0.10 eV higher, so near that a negative U isn't shown.", "At a charge of +2, its 3 nearest Bi (at first 2.84 Å away) move about 0.15 Å outwards. At a charge of 0, its 3 nearest Bi (at first 2.84 Å away) move about 0.15 Å inwards.", "These energies put the crystal 4 meV per atom above its competing phases of other formulas, which is within the functional's error, so it is taken as level with them, which narrows the chemical potentials' range or fixes them.", "At a charge of 0 the defect can capture a hole from the valence-band top, which frees 0.52 eV. The atoms then move, by 5.7 amu^½ Å in mass-weighted distance, and give 0.32 eV to phonons, so the emission peaks at 0.20 eV. Of that relaxation, 0.09 eV is the correction for the cell's size, mostly for the ions' polarisation beyond it. The motion and its forces are only those within the cell. By the forces that set off that motion, the phonons' mean energy is 11 meV, and so the Huang–Rhys factor is 30. That makes the band 0.14 eV wide at half its height in the cold, and 0.31 eV at 300 K. The two states' parabolas cross 0.03 eV up, which is the classical barrier to capture without light. Any error in HSE06's gap passes into these energies. This capture is at the level (+1/0), 0.52 eV above the valence-band top and 0.45 eV below the conduction-band bottom. That isn't among the levels above, since the state at a charge of +1 misses being stable by 0.10 eV where it comes nearest. In that state, with one unpaired electron and 55% of the atoms' spin on three Bi and one Se, its 3 nearest Bi (at first 2.84 Å away) move about 0.05 Å outwards. Stiff modes rule the phonons' mean energy, so the Huang–Rhys factor is a lower bound. By these energies so much of what the capture frees goes to phonons that it would hardly give light, so its peak and width are only for information. In our tests in GaN, this method's emission peaks were 0.15 to 0.9 eV too low.", "No run was made at a negative charge, since the search stops where PBEsol shows no level of the defect's own for more electrons, so such a state isn't ruled out. Not every starting structure settled in the search for a distortion that traps an electron at a charge of +2, so a lower state at a charge of +1 may have been missed.", "With the Fermi level less than 0.02 eV above the valence-band top its energy is below zero, so it would form until it had pushed the Fermi level back."]}, "run_times": {"this_property": ["Our DFT code, r²SCAN single point, 2 runs (10 atoms): 11 s (49 k-points) and 14 s (169 k-points) on 4 vCPUs (Intel Xeon).", "Our DFT code, r²SCAN single point with band energies, 3 runs (10 atoms): from 11 s (49 k-points, bands at 3 k-points) to 18 s (49 k-points, bands at 28 k-points) on 4 vCPUs (AMD EPYC), summing to 42 s.", "Our DFT code, HSE06 single point with band energies (10 atoms, 64 k-points, bands at 4 k-points): 2.0 min on 16 vCPUs (AMD EPYC).", "Our DFT code, r²SCAN DFPT Γ-point phonons, permittivity and Born charges with their ground state (10 atoms, 100 k-points, 675-point k-mesh for the density and further k-points of its own for the field's response): 2.9 min on 16 vCPUs (AMD EPYC).", "pydefect, finite-size charge corrections, 12 runs: 2 to 9 s each on 4 vCPUs, summing to 46 s.", "Its runs, timed or not, include those on the perfect crystal, and any on an element, but not those behind its hull of competing phases."]}}